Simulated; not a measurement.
{"formula": "Ba5SiO4Cl6", "space_group": "C2/c", "property": "elastic stiffness", "method": {"name": "r²SCAN, from the stresses under strains of about 1% with the atoms relaxed, at 0 K", "program": "dft", "known_error": "In our tests of r²SCAN on semiconductors and insulators without moments, the bulk modulus was typically 6% from the measured one (167 crystals), and the shear modulus 4%, mostly too high (57)."}, "notes": ["The constants are the independent ones, in Voigt's notation, with x along a and y in the plane of a and b.", "The first three moduli are a polycrystal's, as Hill's means of Reuss's and Voigt's bounds, and they give the sound speeds and the Debye temperature. The hydrostatic bulk modulus is a single crystal's, in the limit of zero pressure. The minimum conductivity is Cahill's estimate of what vibrations alone would carry in the same solid fully disordered, at high temperature, and isn't the crystal's.", "An elastically stable crystal can still have unstable vibrations.", "The remaining notes are on the crystal's structure and ground state.", "The gap in r²SCAN is typically 20 to 30% too narrow, by our tests."], "structure": {"cell": {"a": 9.485, "b": 14.791, "c": 11.777, "beta": 104.7}, "sites": [["Ba", "4e", 0, 0.7019, 0.25], ["Ba", "8f", 0.0541, 0.1271, 0.4803], ["Ba", "8f", 0.1535, 0.4225, 0.1334], ["Si", "4e", 0, 0.9227, 0.25], ["O", "8f", 0.0786, 0.02, 0.8674], ["O", "8f", 0.1211, 0.1438, 0.7145], ["Cl", "4c", 0.25, 0.25, 0], ["Cl", "4e", 0, 0.2584, 0.25], ["Cl", "8f", 0.1314, 0.3499, 0.5498], ["Cl", "8f", 0.1771, 0.4713, 0.8674]], "relaxed_in": "r²SCAN", "starting_structure": "a measured one from the Crystallography Open Database"}, "values": {"bulk_modulus_GPa": 36.8, "shear_modulus_GPa": 17.8, "young_modulus_GPa": 45.9, "poisson_ratio": 0.29, "elastically_stable": true, "elastic_constants_GPa": {"C11": 48.2, "C12": 21.3, "C13": 22.6, "C22": 64.6, "C23": 33.9, "C33": 74.9, "C44": 22.2, "C55": 18.0, "C66": 14.6, "C15": -0.6, "C25": -6.1, "C35": -0.9, "C46": -3.5}, "density_g_per_cm3": 4.12, "hydrostatic_bulk_modulus_GPa": 35.5, "bulk_modulus_bounds_GPa": [35.5, 38.1], "shear_modulus_bounds_GPa": [17.2, 18.3], "universal_anisotropy_index": 0.38, "bulk_over_shear_modulus": 2.07, "young_moduli_along_x_y_z_GPa": [38.8, 44.5, 53.7], "linear_compressibilities_along_x_y_z_per_TPa": [14.7, 8.22, 5.24], "longitudinal_sound_speed_km_per_s": 3.83, "transverse_sound_speed_km_per_s": 2.08, "mean_sound_speed_km_per_s": 2.32, "debye_temperature_K": 236, "minimum_lattice_thermal_conductivity_W_per_m_K": 0.52}, "ground_state": {"method": "r²SCAN", "program": "dft", "energy_above_hull_meV_per_atom": 0, "magnetic_order": "none"}, "run_times": {"this_property": ["r²SCAN relaxation in a fixed cell for the elastic constants, 2 runs (32 atoms, 24 k-points, 4 steps): 4 s each on one H100 GPU.", "r²SCAN relaxation in a fixed cell for the elastic constants, 6 runs (32 atoms, 24 k-points): from 55 s (4 steps) to 8.8 min (5 steps) on 4 vCPUs, summing to 20 min.", "r²SCAN relaxation in a fixed cell for the elastic constants (32 atoms, 24 k-points, 5 steps): 41 s on 16 vCPUs (Intel Xeon 6975P-C).", "Together these used 91 vCPU-minutes and 8 s of an H100."]}}